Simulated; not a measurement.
{"series": "Decomposition of Al(iPr-amd)(L)2 in the gas", "what_changes": "the ligand L", "about": "These values are gathered from the members' own records, and the series may have further members that aren't given here. A pair of members is compared in the methods that have both. The methods disagree on it if two put it in opposite orders, each by more than any stated margin, and it's otherwise too close to tell if one is within that margin. Signs are counted likewise. A percentage is null where the mean size is within the margin. Agreement between methods doesn't show that they're right.", "quantities": [{"quantity": "log10 of the forward rate per second of the first step of decomposition, or of a ceiling on it, at 300 °C", "methods_and_checks": ["Single points in Gaussian bases in the DFT code, on PBE0-D3(BJ) structures, for the single steps that a search with the learned potential OrbMol-v2 found likeliest. Saddles have transition-state theory's rates, and bonds that break without one a ceiling, from rejoining at every collision. The rates are for 10 Pa of the vapour in 100 Pa of N2, and are forward ones alone, so less is lost where the products rejoin. Surfaces, chains and routes of several steps aren't counted, and can be far faster. Against 5 measured rates of silanes' and aluminium alkyls' eliminations at high pressure, the rates were off by a mean factor of 18.1 in ωB97M-V, 19.8 in PBE0-D3(BJ) and 86.0 in r²SCAN-D4. As free-energy barriers, in ωB97M-V, 8 differences between them of over 0.2 eV (0.68 on average) were 29% off, and 100% had the right sign. So ωB97M-V missed our pass mark (tenfold, with differences under 50% off and 85% right in sign). No transition metal's rate was checked, nor the slowing at low pressure."], "members": [{"member": "Al(CH3CH(CH2)CH3)2(iPr-amd)", "note": "In ωB97M-V at 300 °C the fastest is Al(CH3CH(CH2)CH3)2(iPr-amd) → AlH(CH3CH(CH2)CH3)(iPr-amd) + CH3C(CH2)CH3, which has the rate of its saddle. It's for single molecules, with no oligomer counted.", "ωB97M-V": -4.5, "PBE0-D3(BJ)": -3.9, "r²SCAN-D4": -3.0, "ωB97M(2)": -4.8}, {"member": "Al(N(CH3)2)2(iPr-amd)", "note": "In ωB97M-V at 300 °C the fastest is Al(N(CH3)2)2(iPr-amd) → Al(CH3CH(CH3)NC(CH2)NCH(CH3)CH3)(N(CH3)2) + HN(CH3)2, which has the rate of its saddle. It's for single molecules, with no oligomer counted.", "ωB97M-V": -4.3, "PBE0-D3(BJ)": -3.4, "r²SCAN-D4": -3.1, "ωB97M(2)": -4.3, "CCSD(T)": -4.3}, {"member": "Al(iPr-amd)(C2H5)2", "note": "In ωB97M-V at 300 °C the fastest is Al(iPr-amd)(C2H5)2 → AlH(iPr-amd)(C2H5) + C2H4, which has the rate of its saddle. It's for single molecules, with no oligomer counted.", "ωB97M-V": -7.0, "PBE0-D3(BJ)": -6.5, "r²SCAN-D4": -5.4, "ωB97M(2)": -7.4}, {"member": "Al(iPr-amd)(CH3)2", "note": "In ωB97M-V at 300 °C the fastest is Al(iPr-amd)(CH3)2 → Al(CH3)3 + CH3CH(CH3)NCNCH(CH3)CH3, which has only a ceiling. It's for single molecules, with no oligomer counted.", "ωB97M-V": -9.1, "PBE0-D3(BJ)": -7.9, "r²SCAN-D4": -5.6, "ωB97M(2)": -9.3, "CCSD(T)": -9.2}, {"member": "Al(iPr-amd)Cl2", "note": "In ωB97M-V at 300 °C the fastest is Al(iPr-amd)Cl2 → AlHCl2 + CH3CH(CH3)NC(CH3)NC(CH3)CH3, which has only a ceiling. It's for single molecules, with no oligomer counted.", "ωB97M-V": -7.8, "PBE0-D3(BJ)": -8.2, "r²SCAN-D4": -6.1, "ωB97M(2)": -7.8, "CCSD(T)": -7.5}, {"member": "Al(iPr-amd)I2", "note": "In ωB97M-V at 300 °C the fastest is Al(iPr-amd)I2 → AlHI2 + CH3CH(CH3)NC(CH3)NC(CH3)CH3, which has only a ceiling. It's for single molecules, with no oligomer counted.", "ωB97M-V": -7.7, "PBE0-D3(BJ)": -7.9, "r²SCAN-D4": -5.7, "ωB97M(2)": -7.7, "CCSD(T)": -7.6}, {"member": "AlH2(iPr-amd)", "note": "In ωB97M-V at 300 °C the fastest is AlH2(iPr-amd) → AlH2(CH3) + CH3CH(CH3)NC(CH3)NCHCH3, which has only a ceiling. It's for single molecules, with no oligomer counted. Its own record has doubts.", "ωB97M-V": -7.5, "PBE0-D3(BJ)": -6.6, "r²SCAN-D4": -5.5, "ωB97M(2)": -7.8, "CCSD(T)": -7.7}], "agreement": {"margin": 0.5, "all methods": {"on_each_member's_sign": {"agree": 7, "disagree": 0}, "on_each_pair's_order": {"agree": 10, "disagree": 0, "too_close_to_tell": 11}}, "PBE0-D3(BJ) against ωB97M-V": {"on_each_member's_sign": {"agree": 7, "disagree": 0}, "on_each_pair's_order": {"agree": 14, "disagree": 0, "too_close_to_tell": 7}, "mean_difference": 0.5, "mean_absolute_difference_as_percent_of_the_mean_size": 9.8, "mean_absolute_difference_in_changes_between_members_as_percent_of_their_mean_size": 34.1}, "r²SCAN-D4 against ωB97M-V": {"on_each_member's_sign": {"agree": 7, "disagree": 0}, "on_each_pair's_order": {"agree": 11, "disagree": 0, "too_close_to_tell": 10}, "mean_difference": 1.93, "mean_absolute_difference_as_percent_of_the_mean_size": 28.2, "mean_absolute_difference_in_changes_between_members_as_percent_of_their_mean_size": 38.2}, "ωB97M(2) against ωB97M-V": {"on_each_member's_sign": {"agree": 7, "disagree": 0}, "on_each_pair's_order": {"agree": 14, "disagree": 0, "too_close_to_tell": 7}, "mean_difference": -0.171, "mean_absolute_difference_as_percent_of_the_mean_size": 2.5, "mean_absolute_difference_in_changes_between_members_as_percent_of_their_mean_size": 9.7}, "CCSD(T) against ωB97M-V": {"on_each_member's_sign": {"agree": 5, "disagree": 0}, "on_each_pair's_order": {"agree": 7, "disagree": 0, "too_close_to_tell": 3}, "mean_difference": 0.02, "mean_absolute_difference_as_percent_of_the_mean_size": 1.9, "mean_absolute_difference_in_changes_between_members_as_percent_of_their_mean_size": 12.1}}}]}